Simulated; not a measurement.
{"formula": "LiBr", "space_group": "Fm-3m", "property": "the bulk modulus, at the volume where the RPA's energy is least", "method": {"name": "the RPA on the bulk modulus, starting from the crystal as relaxed in r²SCAN", "program": "VASP 6.6.1; our DFT code", "by_quantity": ["bulk modulus: RPA"], "in_general": "Exact exchange plus correlation in the random-phase approximation (RPA), on r²SCAN's orbitals, at five volumes, without vibrations. The ground state's own method gives the curve's shape. Against measurements listed by Goldzak et al. (2022) and Levämäki et al. (2014), it missed on average by 2% for seven simple insulators, 4% for ten nonmagnetic transition metals and 7% for five soft metals. r²SCAN missed by 3, 8 and 6%. VASP gives the exchange and correlation energies, or our DFT code for a soft metal, and in a check the other repeats them. Our own scripts choose the cells, combine and extrapolate the runs, and fit the curve.", "caveats": ["The error is judged from the energies' scatter and their changes with the settings, and from the error of the volume, on which a modulus depends steeply. It leaves out the RPA's own error."]}, "notes": ["VASP calculated the energy by the RPA, with exact exchange, on r²SCAN's orbitals, at 16.85, 18.62, 20.58, 22.74 and 25.13 Å³ per atom.", "The error is judged from the energies' scatter and their changes with the settings, and from the error of the volume, on which a modulus depends steeply. It leaves out the RPA's own error. The calculations went as far as 125 k-points."], "structure": {"cell": {"a": 5.481}, "sites": [["Li", "4a", 0, 0, 0], ["Br", "4b", 0.5, 0.5, 0.5]], "relaxed_in": "r²SCAN", "starting_structure": "a measured one from the Crystallography Open Database"}, "values": {"bulk_modulus_by_the_RPA_in_GPa": 30}, "notes_on_the_results": {"notes": ["Bulk modulus by the RPA: 30 ± 2 GPa, at zero pressure and without vibrations. That is at 19.86 Å³ per atom, where its energy is least.", "From the same cells r²SCAN gives 28 GPa, at its own 20.58 Å³ per atom, and 32 at the RPA's volume. The two methods' own moduli differ by no more than the error, so this doesn't settle which is the larger.", "At those volumes the RPA's energy lies 54, 5, 0, 27 and 82 meV per atom above the lowest of them, and r²SCAN's figures are 84, 19, 0, 17 and 61.", "r²SCAN's curve is scaled and tilted to fit the RPA's energies, which scatter about it by 0.8 meV per atom. The symmetry is kept, so nothing here tests whether the crystal is stable."], "on_the_method": {"uncertainty_of_the_calculation": {"bulk modulus": "1.7 GPa"}}}, "run_times": {"this_calculation": ["Our DFT code, r²SCAN relaxation in a fixed cell, 5 runs (2 atoms, 1,024 k-points, 1 step): 1 to 2 s each on 4 vCPUs (Intel Xeon), summing to 8 s."]}}